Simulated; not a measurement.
{"formula": "TiVMn2As4", "space_group": "P2/m", "property": "relaxed structure and formation energy", "method": {"name": "r²SCAN", "program": "dft", "known_error": "On magnetic metals in our tests, it missed measured formation enthalpies by 0.08 eV per atom and volumes by 2% on average. Its competing phases and elements may have used any of our builds. Put on one zero, their energies agreed within 0.13 meV per atom in nine of ten, but about one magnetic run in fifty ended in another state."}, "notes": ["A learned potential took the relaxation's first steps, and DFT finished it. No distortion of lower symmetry was looked for, except any that an order of spins or orbitals brings, so the crystal may be unstable against one.", "The hull is built from a list of measured and predicted phases of these elements, in the same method. Most of those were relaxed by a learned potential and then loosely by DFT, which in a few left the potential's cell as it was.", "In our tests the cohesive energies of 22 transition metals missed by 0.4 eV per atom on average, and a compound carries its elements' errors in proportion.", "The states at the Fermi level are averaged over about 0.1 eV.", "A label such as Mn1 counts that element's sites, in the structure's order.", "Our list of phases has no other structure of this formula, so none was compared.", "The relaxed crystal is itself among the listed phases, one from the Materials Project.", "r²SCAN can give a metal moments that are too large, or that the real one lacks, and can choose the wrong order."], "structure": {"cell": {"a": 5.919, "b": 3.605, "c": 6.491, "beta": 90.32}, "sites": [["Ti", "1a", 0, 0, 0], ["V", "1h", 0.5, 0.5, 0.5], ["Mn", "1d", 0.5, 0, 0], ["Mn", "1f", 0, 0.5, 0.5], ["As", "2m", 0.2514, 0, 0.6687], ["As", "2n", 0.2543, 0.5, 0.1724]], "relaxed_in": "r²SCAN", "before_relaxation": {"source": "a calculated one from the Materials Project", "space_group": "P2/m", "cell": {"a": 5.809, "b": 3.607, "c": 6.4, "beta": 90.22}, "sites": [["Ti", "1a", 0, 0, 0], ["V", "1h", 0.5, 0.5, 0.5], ["Mn", "1d", 0.5, 0, 0], ["Mn", "1f", 0, 0.5, 0.5], ["As", "2m", 0.2519, 0, 0.6666], ["As", "2n", 0.2587, 0.5, 0.1734]]}}, "values": {"formation_energy_eV_per_atom": -0.64, "energy_above_hull_meV_per_atom": 25, "cohesive_energy_eV_per_atom": 4.05, "band_gap_eV": 0.0, "states_at_fermi_level_per_eV_per_atom": 0.47, "unenhanced_sommerfeld_coefficient_mJ_per_K2_per_mol_of_atoms": 1.11, "density_g_per_cm3": 6.09, "volume_Å3_per_atom": 17.31, "magnetic_order": "ferromagnetic", "kind_of_order_is_decided_in_this_method": true, "net_moment_μB_per_formula_unit": 9.62, "dimensions_of_bonding": 3, "is_polar": false, "nearest_neighbours_Å": {"V–As": 2.57, "Mn–As": 2.58, "Ti–As": 2.6}, "neighbours": {"Ti": "6 As (4 at 2.60 and 2 at 2.62 Å) and 2 Mn at 2.96 Å [TiAs₆ octahedron]", "V": "6 As (2 at 2.57 and 4 at 2.58 Å) and 2 Mn at 2.96 Å [VAs₆ octahedron]", "Mn1": "6 As (4 at 2.58 and 2 at 2.60 Å) and 2 Ti at 2.96 Å [MnAs₆ octahedron]", "Mn2": "6 As (4 at 2.58 and 2 at 2.61 Å) and 2 V at 2.96 Å [MnAs₆ octahedron]", "As1": "2 V at 2.58 Å, 3 Mn (2 at 2.58 and 1 at 2.60 Å) and 1 Ti at 2.62 Å", "As2": "1 V at 2.57 Å, 3 Mn (2 at 2.58 and 1 at 2.61 Å) and 2 Ti at 2.60 Å"}, "shortest_distances_of_other_pairs_Å": {"Ti–Ti": 3.61, "V–V": 3.61, "Mn–Mn": 3.61}, "lowest_mixture_of_other_formulas": [{"formula": "TiMnAs2", "space_group": "P-3m1", "share_of_atoms": 0.5, "formation_energy_eV_per_atom": -0.778, "structure_is_by_analogy": true}, {"formula": "MnAs", "space_group": "P6_3/mmc", "share_of_atoms": 0.25, "formation_energy_eV_per_atom": -0.446, "structure_is_from": "the Materials Project"}, {"formula": "VAs", "space_group": "Cmcm", "share_of_atoms": 0.25, "formation_energy_eV_per_atom": -0.658, "structure_is_from": "the Materials Project"}], "energy_above_that_mixture_meV_per_atom": 25}, "notes_on_the_results": {"notes": ["Through its 6 As, Ti shares faces with 2 Mn, edges with 2 Ti and 4 Mn, and corners with 8 V and 4 Mn. Through its 6 As, V shares faces with 2 Mn, edges with 2 V and 4 Mn, and corners with 8 Ti and 4 Mn. Through its 6 As, Mn1 shares faces with 2 Ti, edges with 4 V and 2 Mn, and corners with 4 Ti and 8 Mn (Mn–As–Mn 132 to 133°). Through its 6 As, Mn2 shares faces with 2 V, edges with 4 Ti and 2 Mn, and corners with 4 V and 8 Mn (Mn–As–Mn 132 to 133°).", "The formation energy is relative to ω-Ti (lower in r²SCAN than its usual form), bcc V, antiferromagnetic δ-Mn (lower in r²SCAN than its usual form) and black As (not its usual form)."]}, "run_times": {"relaxation_and_ground_state": ["The learned potential PET-OMat, first guess at the structure, which DFT may not use (8 atoms): 13 s on 4 vCPUs (AMD EPYC).", "r²SCAN single point, 3 runs (spin-polarised): from 12 s (8 atoms, 72 k-points) to 73 s (8 atoms, 600 k-points) on 4 vCPUs, summing to 1.9 min.", "r²SCAN single point, 21 runs (spin-polarised): from 9 s (8 atoms, 320 k-points, light settings) to 39 s (16 atoms, 180 k-points, light settings) on 16 vCPUs (AMD EPYC), summing to 6.2 min.", "r²SCAN relaxation, 2 runs (8 atoms, spin-polarised): 44 s (280 k-points, 6 steps) and 1.7 min (600 k-points, 4 steps) on 4 vCPUs (Intel Xeon 6975P-C).", "r²SCAN relaxation, 4 runs (spin-polarised): from 32 s (8 atoms, 280 k-points, 8 steps) to 68 s (16 atoms, 160 k-points, 6 steps) on 16 vCPUs, summing to 3.5 min.", "r²SCAN single point with band energies (8 atoms, 600 k-points, bands at 428 k-points, spin-polarised): 4 s on one H100 GPU.", "Together these used 2.9 vCPU-hours and 4 s of an H100."]}}